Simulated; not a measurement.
{"formula": "Tb3CuSnSe7", "space_group": "P6_3", "property": "effective masses", "method": {"name": "r²SCAN without spin–orbit coupling or phonons, as the bare bands' conductivity masses, averaged over each edge's carriers at 300 K", "program": "Our DFT code and BoltzTraP2 26.3.1", "known_error": "We have no test with 4f electrons in the core, and in our tests against HSE06 with spin–orbit coupling, r²SCAN's mean masses were 8% off for the electrons of 12 semiconductors and 13% off for the holes of nine, which were mostly too light."}, "notes": ["A carrier's mass is the harmonic mean over directions.", "The distance to the next band is the least at one k-point, among the states within 0.1 eV of the edge.", "Spin–orbit coupling on its heavy atoms can change the masses markedly.", "Real 4f levels, which are left out, can lie within the gap, and then take the place of a band edge.", "Coordinates of k are in the reciprocal axes of the conventional cell.", "The remaining notes are on the crystal's structure and ground state.", "Tb is calculated as trivalent, with its 4f electrons held in the core, so their moment and levels are left out. Its PAW file is pslibrary's, regenerated with an added f projector that was set by agreement with VASP.", "r²SCAN puts Cu's and Ag's filled d levels too high, so such a compound's gap is typically 0.6 to 1.1 eV too narrow, and can close.", "The ground state's values with spin–orbit coupling are our DFT code's without it, plus the changes that VASP finds in r²SCAN, since our DFT code can't add it with our PAW files that hold 4f electrons in the core."], "structure": {"cell": {"a": 10.215, "c": 6.502}, "sites": [["Tb", "6c", 0.1535, 0.3583, 0], ["Cu", "2a", 0, 0, 0.3976], ["Sn", "2b", "1/3", "2/3", 0.5716], ["Se", "2b", "1/3", "2/3", 0.1836], ["Se", "6c", 0.08, 0.559, 0.7509], ["Se", "6c", 0.1172, 0.2628, 0.4241]], "relaxed_in": "r²SCAN", "starting_structure": "a calculated one from the Materials Project"}, "values": {"electron_mass_mₑ": 0.55, "electron_masses_by_direction_mₑ": {"in the ab plane": 0.97, "along c": 0.3}, "electron_density_of_states_mass_mₑ": 0.97, "effective_density_of_conduction_states_at_300_K_per_cm3": 2.4e+19, "conduction_bottom_at": "near k = (0, 0, 0.36)", "distance_to_the_next_conduction_band_eV": 0.43, "hole_mass_mₑ": 0.96, "hole_masses_by_direction_mₑ": {"in the ab plane": 0.72, "along c": 2.8}, "hole_density_of_states_mass_mₑ": 1.6, "effective_density_of_valence_states_at_300_K_per_cm3": 5.1e+19, "valence_top_at": "near k = (0, 0, 0.36)", "distance_to_the_next_valence_band_eV": 0.0}, "ground_state": {"method": "r²SCAN", "program": "our DFT code", "energy_above_hull_meV_per_atom": 17, "magnetic_order_without_4f_moments": "none"}, "run_times": {"this_property": ["Our DFT code, r²SCAN single point with band energies, 6 runs (24 atoms, 36 k-points): from 19 s (bands at 16 k-points) to 4.9 min (bands at 320 k-points) on 16 vCPUs, summing to 13 min.", "Our DFT code, r²SCAN single point with band energies (24 atoms, 36 k-points, bands at 1 k-point): 41 s on 4 vCPUs (AMD EPYC).", "BoltzTraP2, band interpolation and Boltzmann transport (24 atoms, 7 bands, 435 irreducible k-points): 14 s on 4 vCPUs (AMD EPYC).", "Together these used 3.6 vCPU-hours."]}}